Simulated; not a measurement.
{"what": "The passage of one Sb atom through graphene with a divacancy whose 4 rim atoms are replaced by O.", "series": ["Metals through graphene with a divacancy whose 4 rim atoms are replaced by O (the metal changes)", "Sb through openings in graphene (the opening changes)"], "method": "Plane-wave PAW DFT in our DFT code, with a smooth cutoff about 540 eV, Gaussian smearing of 0.05 eV, a dipole correction and a search for lower electronic states at each minimum and top. Structures, and every value that names no other method, are from r²SCAN+rVV10 on a shifted 2×2 k-mesh, at its own lattice constant. The values of HSE06+rVV10, rev-vdW-DF2, RPBE are single points at those structures, and not their own minima or saddles. HSE06's rVV10 has our DFT code's own fitted damping. RPBE has no dispersion. Each value under energies includes the change that r²SCAN+rVV10 gave on a shifted 4×4 k-mesh. The periodic cell is neutral, with one guest, and the sheet free-standing, with no substrate, metal film or field. Energies are static, with no zero-point or thermal terms, and with collinear spin and no spin–orbit coupling.", "search": "The learned potential PET-MAD-S 1.6 proposed the structures: it dropped the atom on up to ten spots of each face (or of one, where they're alike) and put it at 16 random places in the sheet, all within 2.5 Å of the defect's middle, and relaxed 14 ways through, of which 1 had its minima relaxed in DFT. The minima and tops given here were then relaxed in r²SCAN+rVV10, with every atom free and the cell fixed, the tops by a climbing elastic band. The atom was also dropped into the widest channel in r²SCAN+rVV10 itself. The path is the lowest over all those hops, which may be joined through copies by symmetry. Hops that looked far lower than the highest weren't climbed. No path was tried on which the atom stays behind in place of one of the sheet's, so a lower route may exist. The hops include a band down the opening's middle, which r²SCAN+rVV10 climbed with no proposal.", "lab_check": "The barriers are unchecked, as we found no measured one for a metal's passage through a known opening. Against related measurements, mostly on supported sheets or bulk crystals, r²SCAN+rVV10 missed two of our marks. Taking a top under the free atom's energy plus 0.3 eV as passable, it gave 4 of 5 reported outcomes (3 of them inferred with DFT's help), but not the only one that was blocked, Au at bilayer silica. For K on graphene it gave a binding 46% (0.46 eV) stronger, and a height just over 7% lower, than those on graphite, against marks of 25% and 7%. It met our marks on 6 bond lengths in graphene's holes (1.2% off on average; 4 are EXAFS fits of N-doped carbon powders) and on adatoms' sites and magnetism (5 of 6 right, but not Co's site).", "known_errors": "The search can miss a lower path or minimum. A second one, with other random starts and twice the effort, moved 5 of 58 random cases' barriers by over 0.1 eV: one down by 0.4 eV (53%), and four up by 8 to 14%. Another learned potential led DFT to a barrier over 0.1 eV lower in 2 of 27 (by 4 to 5%), and to such a deeper minimum in 1 of 28 (by 7% of its binding). Cells about twice as large moved 10 barriers by 0.05 eV on average (1.5% of their mean, but 45% of the smallest), and their binding energies by up to 7%, though the cases that depend most on the k-mesh weren't among them. In 4 cases VASP, on the same structures, differed by up to 0.02 eV in the barrier (at most 8%) and up to 0.13 eV in the binding energy (29% of that one).", "definitions": "A minimum counts if the guest has pulled none of the sheet's atoms from its place and lies within 3.3 Å of the defect's axis, or else only where no other was found. A landing is the lowest such one that an atom dropped from that side relaxed into, which can lie within the sheet, or at which the proposed paths stopped at over 0.5 Å from the middle on that side, if the way from there has the same top. A barrier is the path's top over that landing, so it leaves out the energy to get away again afterwards. The binding energy is the free atom's and the empty sheet's, less that of the deepest minimum that counts, which needn't lie on the path. A height is over the sheet's middle plane, as that lies about the atom. The solid metal is rhombohedral Sb.", "empty_sheet": {"cell": "C66O4", "unstrained_lattice_constant_A": 2.455, "faces_are_alike": true, "widest_straight_channel_radius_to_the_nuclei_A": 1.9, "buckling_A": 0.01, "cell_moment_muB": {"r²SCAN+rVV10": 0.0, "HSE06+rVV10": 0.0, "rev-vdW-DF2": 0.0, "RPBE": 0.0}, "work_function_of_the_upper_face_eV": 3.96, "about": "This is the lowest form that was found from starts near the plain cut. One whose atoms have hopped to other sites could be lower.", "largest_move_as_the_opening_relaxed_A": 0.1}, "free_atom_moment_muB": {"r²SCAN+rVV10": 3.0, "HSE06+rVV10": 3.0, "rev-vdW-DF2": 3.0, "RPBE": 3.0}, "outcome": "In r²SCAN+rVV10 the cell's moment is 3 μB at the upper landing and 1 at the top, so the barrier assumes that the spin changes freely on the way.", "energies": {"barrier_from_above_eV": {"r²SCAN+rVV10": 1.7, "HSE06+rVV10": 1.72, "rev-vdW-DF2": 1.45, "RPBE": 2.03}, "binding_energy_eV": {"r²SCAN+rVV10": 0.18, "HSE06+rVV10": 0.2, "rev-vdW-DF2": 0.19, "RPBE": -0.12}, "top_over_the_free_atom_eV": {"r²SCAN+rVV10": 1.51, "HSE06+rVV10": 1.53, "rev-vdW-DF2": 1.26, "RPBE": 2.15}, "deepest_minimum_over_the_solid_metal_eV": {"r²SCAN+rVV10": 2.61}, "top_over_the_solid_metal_eV": {"r²SCAN+rVV10": 4.3}, "deepest_minimum_over_an_adatom_on_the_perfect_sheet_eV": {"r²SCAN+rVV10": -0.02, "HSE06+rVV10": 0.0, "rev-vdW-DF2": -0.01, "RPBE": 0.03}, "top_over_an_adatom_on_the_perfect_sheet_eV": {"r²SCAN+rVV10": 1.68, "HSE06+rVV10": 1.72, "rev-vdW-DF2": 1.44, "RPBE": 2.06}}, "agreement": {"barrier_from_above": "The 4 functionals span 0.58 eV (34% of r²SCAN+rVV10's value), and agree on the sign.", "binding_energy": "The 4 functionals span 0.32 eV (178% of r²SCAN+rVV10's value), and differ in sign.", "top_over_the_free_atom": "The 4 functionals span 0.89 eV (59% of r²SCAN+rVV10's value), and agree on the sign."}, "rates": {"about": "log₁₀ of the passages a second of an atom at the upper landing, by Arrhenius's law with an assumed, and not calculated, attempt frequency of 10¹³ per second. It leaves out getting away on the far side, and the atom's leaving by easier ways.", "at_100_C": {"r²SCAN+rVV10": -10.0, "HSE06+rVV10": -10.2, "rev-vdW-DF2": -6.6, "RPBE": -14.4, "spread_in_decades": 7.8}, "at_400_C": {"r²SCAN+rVV10": 0.3, "HSE06+rVV10": 0.1, "rev-vdW-DF2": 2.1, "RPBE": -2.2, "spread_in_decades": 4.3}}, "landing_from_above": {"height_A": 3.18, "nearest_neighbours_A": {"O": [3.71, 3.71, 3.71, 3.72]}, "guest_hirshfeld_moment_muB": 2.85, "guest_bader_charge_e": 0.04, "largest_move_of_a_sheet_atom_A": 0.02, "cell_moment_muB": {"r²SCAN+rVV10": 3.0, "HSE06+rVV10": 3.0, "rev-vdW-DF2": 3.0, "RPBE": 3.0}, "work_function_of_the_upper_face_eV": 4.04}, "top_of_the_path": {"height_A": 0.04, "nearest_neighbours_A": {"C": [2.05], "O": [2.06]}, "guest_hirshfeld_moment_muB": 0.28, "guest_bader_charge_e": 1.33, "sheet_bonds_opened": ["C–O from 1.38 to 2.80 Å"], "largest_move_of_a_sheet_atom_A": 1.7, "cell_moment_muB": {"r²SCAN+rVV10": 1.0, "HSE06+rVV10": 1.0, "rev-vdW-DF2": 0.97, "RPBE": 1.0}, "work_function_of_the_upper_face_eV": 4.04, "energy_of_bending_the_sheet_alone_eV": 4.29}, "path": {"about": "From above to below, in r²SCAN+rVV10, without the finer mesh. Energies count from the landing from above, and the images' include the smearing's entropy.", "steps": [{"minimum_eV": 0.0, "height_A": 3.18, "nearest_neighbours_A": {"O": [3.71, 3.71, 3.71, 3.72]}}, {"hop": "climbed", "top_eV": 0.55, "images_height_A": [3.18, 3.44, 3.54, 2.71, 2.42], "images_eV": [0.0, 0.02, 0.02, 0.55, 0.27], "images_cell_moment_muB": [3.0, 3.0, 3.0, 3.0, 1.0]}, {"minimum_eV": 0.27, "height_A": 2.42, "nearest_neighbours_A": {"C": [2.35, 2.35]}}, {"hop": "climbed", "top_eV": 1.09, "images_height_A": [2.42, 3.1, 3.52, 2.88, 2.43, 2.48, 2.42], "images_eV": [0.27, 0.12, 0.02, 0.3, 0.35, 1.09, 0.59], "images_cell_moment_muB": [1.0, 3.0, 3.0, 3.0, 1.0, 1.0, 2.0], "its_dips_relaxed": [{"minimum_eV": 0.02, "height_A": 3.6, "nearest_neighbours_A": {"C": [3.84, 3.85, 3.86, 3.88, 3.9, 3.9]}}]}, {"minimum_eV": 0.59, "height_A": 2.42, "nearest_neighbours_A": {"C": [2.14]}}, {"hop": "climbed", "top_eV": 1.14, "images_height_A": [2.42, 2.38, 2.17, 1.87, 1.56], "images_eV": [0.59, 0.62, 0.8, 1.14, 0.91], "images_cell_moment_muB": [2.0, 2.0, 2.0, 1.0, 1.0]}, {"minimum_eV": 0.91, "height_A": 1.56, "nearest_neighbours_A": {"C": [2.09], "O": [2.11]}}, {"hop": "climbed", "top_eV": 1.74, "images_height_A": [1.56, 1.43, 0.96, 0.04, -1.0, -1.46, -1.55], "images_eV": [0.91, 0.98, 1.3, 1.74, 1.13, 0.69, 0.57], "images_cell_moment_muB": [1.0, 1.0, 1.0, 1.0, 1.0, 1.0, 1.0]}, {"minimum_eV": 0.57, "height_A": -1.55, "nearest_neighbours_A": {"O": [1.99], "C": [2.12]}}, {"hop": "climbed", "top_eV": 1.34, "images_height_A": [-1.55, -1.89, -2.06, -2.01, -1.66, -2.3, -2.48, -2.42], "images_eV": [0.57, 0.7, 0.92, 1.34, 0.97, 0.66, 1.09, 0.27], "images_cell_moment_muB": [1.0, 1.0, 1.0, 1.0, 1.0, 2.0, 1.0, 1.0], "its_dips_relaxed": [{"minimum_eV": 0.59, "height_A": -2.42, "nearest_neighbours_A": {"C": [2.14]}}]}, {"minimum_eV": 0.27, "height_A": -2.42, "nearest_neighbours_A": {"C": [2.35, 2.35]}}, {"hop": "a copy of another by symmetry", "top_eV": 0.55, "images_height_A": [-2.42, -2.71, -3.54, -3.44, -3.18], "images_eV": [0.27, 0.55, 0.02, 0.02, 0.0], "images_cell_moment_muB": [1.0, 3.0, 3.0, 3.0, 3.0]}, {"minimum_eV": 0.0, "height_A": -3.18, "nearest_neighbours_A": {"O": [3.71, 3.71, 3.71, 3.72]}}], "higher_paths_tops_eV": [5.31]}, "structures": {"about": "Cartesian positions in Å, from r²SCAN+rVV10, of the guest and of 24 of the sheet's atoms about its way.", "cell": [[14.728, 0.0, 0.0], [-7.364, 12.755, 0.0], [0.0, 0.0, 14.0]], "empty": ["C -1.78 2.49 0.00", "O -0.58 1.81 0.00", "C -1.82 3.88 0.00", "C 1.82 -3.88 0.00", "O 0.58 -1.81 0.00", "C 1.78 -2.49 0.00", "O 1.86 0.41 0.00", "C 3.04 -0.30 0.00", "C 0.63 2.48 0.00", "C 1.84 1.78 0.00", "C 0.63 3.90 0.00", "C 2.98 -1.72 0.00", "C 3.06 2.49 0.00", "C -4.27 -0.37 0.00", "C -4.30 -1.79 0.00", "C -3.06 -2.49 0.00", "C -3.04 0.30 0.00", "O -1.86 -0.41 0.00", "C -4.24 2.45 0.00", "C -2.98 1.72 0.00", "C -0.63 -3.90 0.00", "C 0.59 -4.62 0.00", "C -1.84 -1.78 0.00", "C -0.63 -2.48 0.00"], "landing_from_above": ["Sb -0.01 0.00 3.17", "C -1.78 2.49 -0.01", "O -0.58 1.81 -0.02", "C -1.82 3.88 0.00", "C 1.82 -3.88 0.00", "O 0.58 -1.81 -0.02", "C 1.78 -2.49 -0.01", "O 1.86 0.41 -0.02", "C 3.05 -0.30 -0.01", "C 0.63 2.49 -0.01", "C 1.84 1.78 -0.01", "C 0.63 3.90 0.00", "C 2.98 -1.72 0.00", "C 3.06 2.49 0.00", "C -4.27 -0.37 0.00", "C -4.30 -1.79 0.00", "C -3.06 -2.49 0.00", "C -3.05 0.30 -0.01", "O -1.86 -0.41 -0.02", "C -4.24 2.45 0.00", "C -2.98 1.72 0.00", "C -0.63 -3.90 0.00", "C 0.59 -4.62 0.00", "C -1.84 -1.79 -0.01", "C -0.63 -2.49 -0.01"], "top_of_the_path": ["Sb -0.82 -0.24 -0.20", "C -1.85 2.62 -0.68", "O -0.61 2.02 -0.96", "C -1.84 3.98 -0.42", "C 1.85 -3.94 0.43", "O 0.61 -1.97 0.85", "C 1.82 -2.55 0.49", "O 1.86 0.40 -0.17", "C 3.05 -0.32 0.03", "C 0.62 2.54 -0.49", "C 1.81 1.79 -0.27", "C 0.63 3.94 -0.34", "C 2.98 -1.74 0.24", "C 3.04 2.49 -0.13", "C -4.25 -0.35 -0.25", "C -4.22 -1.77 -0.01", "C -3.01 -2.52 0.26", "C -3.13 0.40 -0.76", "O -2.29 -0.17 -1.63", "C -4.27 2.51 -0.29", "C -3.04 1.84 -0.58", "C -0.60 -4.05 0.64", "C 0.64 -4.71 0.53", "C -1.74 -1.94 0.48", "C -0.61 -2.69 0.74"]}, "run_times": ["relaxation with r²SCAN+rVV10 in our DFT code (2 atoms): 4 s on 8 vCPUs (AMD EPYC).", "starting structures, relaxed by the learned potential PET-MAD-S 1.6 (70 atoms): 58 s on 4 vCPUs (AMD EPYC).", "r²SCAN+rVV10 relaxations in our DFT code, with searches for lower electronic states, 15 runs (70 to 71 atoms): 95 to 912 s each on 16 vCPUs (AMD EPYC, Intel Xeon).", "a search for resting places and paths, by the learned potential PET-MAD-S 1.6 (71 atoms): 1,663 s on 8 vCPUs (Intel Xeon).", "r²SCAN+rVV10 climbing elastic band in our DFT code, with a search for lower electronic states at its top, 6 runs (71 atoms): 582 to 5,138 s each on 16 vCPUs (AMD EPYC, Intel Xeon).", "single points in our DFT code, with searches for lower electronic states, by r²SCAN+rVV10, rev-vdW-DF2, RPBE, 4 runs (1 to 71 atoms): 119 to 813 s each on 16 vCPUs (AMD EPYC).", "HSE06+rVV10 single point in our DFT code, started from r²SCAN+rVV10's, with searches for lower electronic states, 4 runs (1 to 71 atoms): 12 to 38 s each on one H200.", "single points in our DFT code, with searches for lower electronic states, by r²SCAN+rVV10 (70 atoms): 155 s on 16 vCPUs (AMD EPYC).", "r²SCAN+rVV10 relaxation of the solid metal in our DFT code (2 atoms): 28 s on 8 vCPUs (AMD EPYC)."]}